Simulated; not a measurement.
{"material": "amorphous Hf₃₉Y₂₃Ta₂₂Zr₁₆ oxide", "family": "amorphous high-κ oxides", "design": {"base": "Hf", "second": "Zr", "second_percent": 16, "third": "Ta", "third_percent": 22, "fourth": "Y", "fourth_percent": 23, "nitrogen": 0}, "nominal_atomic_percent": {"Hf": 13.02, "O": 66.61, "Ta": 7.35, "Y": 7.68, "Zr": 5.34}, "method": "One cell of this glass, which learned potentials quenched from the melt and DFT then relaxed. One cell's values scatter about the glass's. Springs kept the hot anions from pairing. So fast a quench leaves more disorder than a real glass has, and the composition may really crystallise or unmix. VASP then calculated the cells in r²SCAN+rVV10 at one k-point, without spin. A cell counts as relaxed if no force is over 0.15 eV/Å. A learned potential proposes how the ions follow a strain or a field, and directions in which it slides are pinned. That can leave one cell's modulus a fifth too high. The moduli are Voigt's averages, an upper bound. Neighbours are counted within 1.32 times the cation's usual distance to its three nearest anions, and their means are over the cations. The mean bond length averages each kind of bond's median. The formation energy is from the elements' crystals and molecules, whose runs had their own cutoff and k-meshes, with no correction. The electrons' responses are plain r²SCAN's. The spectrum is of independent electrons on a finer mesh, with the empty bands raised by HSE06's shift. Tauc's line is fitted where α is 30,000 to 200,000 per cm, and no gap is given where it ends well below the cells' lowest transitions. The index is at 633 nm, from ε∞ in a finite field, with that spectrum's dispersion.", "check_against_measurements": {"summary": "Against measurements on dense films and bulk glasses of oxides and oxynitrides, this method's mean error, and its root-mean-square error in a change, were: density 1% low and 5% (45 cases); Young's modulus 18% low and 21% (29 cases); index 1% high and 3% (34 cases); dielectric constant κ 3% low and 37% (76 cases); Tauc gap 13% low and 23% (31 cases, and 1 with no value). Over amorphous materials of all sorts, they were 1% high and 2% for 50 bond lengths, and 1% high and 13% for 53 coordination numbers. No formation energy or thermal conductivity was compared.", "properties": {"density": {"bar": "met", "least_change_taken_as_resolved": "12%"}, "Young's modulus": {"bar": "missed, with an error in a change of 21% (23% among films), against a bar of 11% and 64% for predicting no change", "least_change_taken_as_resolved": "26%"}, "refractive index": {"bar": "missed, with an error in a change of 4.1% among films, against a bar of 3.5% and 19% for predicting no change", "least_change_taken_as_resolved": "7%"}, "dielectric constant κ": {"bar": "missed, with an error in a change of 37% (45% among films), against a bar of 15% and 90% for predicting no change", "least_change_taken_as_resolved": "57%"}, "Tauc gap": {"bar": "missed, with an error in a change of 23%, against a bar of 9% and 39% for predicting no change", "least_change_taken_as_resolved": "26%"}, "mean bond length": {"bar": "missed, with an error in a change of 2.7% among films, against a bar of 2% and 22% for predicting no change", "least_change_taken_as_resolved": "4%"}, "mean coordination number": {"bar": "missed, with an error in a change of 13% (15% among films), against a bar of 10% and 69% for predicting no change", "least_change_taken_as_resolved": "17%"}}}, "atoms_in_the_cell": {"Hf": 13, "O": 66, "Ta": 7, "Y": 7, "Zr": 6}, "density_g_per_cm3": 7.821, "youngs_modulus_gpa": 150.795, "mean_coordination": 6.515, "mean_bond_length_angstrom": 2.141, "formation_energy_ev_per_atom": -3.596, "static_dielectric_constant": 20.152, "refractive_index": 2.119, "tauc_gap_ev": 4.963, "bulk_modulus_gpa": 132.952, "shear_modulus_gpa": 57.513, "electronic_dielectric_constant": 4.342, "hse06_gap_between_levels_at_gamma_ev": 4.548, "failures": [], "structure_from_the_learned_potential": {"cubic_cell_side_angstrom": 10.754, "positions_angstrom": {"Hf": [[2.058, 10.003, 5.119], [6.085, 9.892, 9.609], [7.508, 4.228, 5.927], [4.721, 2.096, 10.188], [3.188, 4.115, 1.379], [1.984, 4.176, 4.865], [8.765, 7.674, 1.101], [1.058, 1.751, 2.715], [0.883, 7.546, 10.223], [1.277, 2.045, 10.38], [2.441, 1.75, 7.05], [8.387, 6.916, 8.62], [9.499, 9.685, 8.366]], "O": [[6.361, 3.445, 9.676], [5.75, 7.615, 3.794], [2.954, 3.281, 10.292], [4.8, 5.26, 0.411], [6.398, 6.47, 9.543], [9.115, 0.458, 9.683], [6.015, 8.727, 6.219], [5.987, 0.692, 5.044], [1.313, 8.392, 2.084], [6.263, 3.518, 3.939], [8.426, 10.108, 4.753], [6.228, 0.279, 7.861], [0.642, 9.007, 8.408], [8.338, 5.327, 7.399], [0.025, 1.045, 0.866], [6.662, 0.985, 10.396], [2.762, 3.207, 3.162], [6.886, 9.048, 0.61], [4.648, 8.494, 9.135], [1.248, 5.792, 3.516], [7.006, 6.879, 1.809], [6.982, 4.464, 1.829], [2.68, 8.482, 6.521], [4.735, 2.732, 1.346], [9.134, 9.558, 1.787], [9.526, 7.346, 3.093], [9.352, 7.976, 7.184], [10.537, 6.118, 8.694], [8.482, 5.622, 10.443], [3.139, 8.203, 3.92], [4.409, 5.385, 8.275], [2.037, 9.11, 10.528], [7.058, 1.408, 2.344], [2.428, 1.317, 1.158], [8.655, 2.937, 0.754], [2.406, 6.178, 0.718], [6.223, 3.204, 6.992], [8.034, 5.699, 4.459], [10.481, 6.456, 0.88], [4.231, 0.149, 10.089], [0.58, 2.812, 4.408], [10.668, 5.422, 5.699], [9.558, 8.214, 10.046], [1.826, 0.988, 8.813], [9.051, 2.924, 7.101], [3.382, 0.126, 6.479], [0.463, 8.556, 5.066], [0.909, 0.584, 6.226], [2.293, 6.988, 8.876], [8.654, 0.257, 7.036], [2.801, 0.464, 3.596], [8.572, 3.101, 4.662], [4.031, 2.653, 8.127], [0.41, 0.046, 3.745], [5.68, 5.375, 5.644], [5.079, 10.246, 2.433], [1.03, 3.563, 1.278], [3.526, 2.96, 5.606], [10.642, 3.432, 9.556], [1.282, 3.515, 6.891], [4.168, 7.951, 1.301], [4.007, 5.588, 2.94], [7.573, 8.862, 8.682], [9.494, 1.677, 2.844], [3.076, 5.499, 5.993], [9.584, 4.468, 2.626]], "Ta": [[6.887, 10.316, 6.123], [7.942, 2.956, 2.801], [5.728, 8.541, 2.114], [4.507, 4.148, 6.903], [6.633, 4.955, 10.708], [9.867, 5.721, 3.961], [2.435, 7.025, 2.587]], "Y": [[4.389, 7.388, 5.655], [4.804, 1.658, 3.446], [7.672, 1.839, 8.523], [2.963, 10.036, 1.478], [9.799, 1.398, 5.323], [0.812, 7.347, 6.901], [2.819, 9.648, 8.51]], "Zr": [[6.036, 5.558, 3.364], [8.725, 0.765, 0.94], [10.37, 4.313, 7.692], [10.082, 4.448, 0.548], [4.07, 6.683, 9.787], [9.887, 9.301, 3.743]]}}, "structure_relaxed_by_dft": {"cubic_cell_side_angstrom": 10.726, "positions_angstrom": {"Hf": [[2.055, 9.962, 5.084], [6.074, 9.862, 9.583], [7.493, 4.212, 5.908], [4.702, 2.092, 10.164], [3.16, 4.113, 1.369], [1.98, 4.175, 4.838], [8.729, 7.637, 1.094], [1.07, 1.739, 2.706], [0.868, 7.516, 10.165], [1.254, 2.043, 10.339], [2.435, 1.734, 7.009], [8.357, 6.902, 8.599], [9.486, 9.664, 8.342]], "O": [[6.331, 3.428, 9.651], [5.729, 7.594, 3.808], [2.936, 3.283, 10.251], [4.781, 5.263, 0.419], [6.383, 6.469, 9.516], [9.125, 0.471, 9.652], [5.992, 8.693, 6.224], [5.998, 0.706, 5.04], [1.288, 8.408, 2.106], [6.274, 3.503, 3.945], [8.399, 10.044, 4.752], [6.201, 0.301, 7.854], [0.649, 8.961, 8.4], [8.314, 5.301, 7.399], [0.045, 1.02, 0.878], [6.665, 0.97, 10.379], [2.758, 3.201, 3.149], [6.857, 9.001, 0.601], [4.638, 8.476, 9.095], [1.229, 5.779, 3.497], [6.973, 6.863, 1.83], [6.945, 4.457, 1.83], [2.67, 8.466, 6.513], [4.722, 2.743, 1.335], [9.098, 9.529, 1.776], [9.485, 7.314, 3.074], [9.339, 7.947, 7.164], [10.497, 6.095, 8.699], [8.446, 5.657, 10.464], [3.126, 8.198, 3.932], [4.409, 5.37, 8.258], [2.061, 9.049, 10.493], [7.039, 1.406, 2.33], [2.44, 1.348, 1.137], [8.63, 2.942, 0.737], [2.393, 6.164, 0.719], [6.218, 3.184, 6.98], [8.0, 5.701, 4.458], [10.474, 6.448, 0.877], [4.23, 0.133, 10.1], [0.588, 2.797, 4.402], [10.645, 5.392, 5.697], [9.52, 8.203, 10.013], [1.853, 0.982, 8.793], [9.032, 2.913, 7.06], [3.387, 0.127, 6.406], [0.468, 8.497, 5.034], [0.895, 0.555, 6.235], [2.284, 6.937, 8.828], [8.625, 0.272, 7.023], [2.774, 0.464, 3.555], [8.607, 3.144, 4.631], [4.018, 2.629, 8.106], [0.394, 0.059, 3.766], [5.656, 5.342, 5.633], [5.065, 10.24, 2.434], [1.019, 3.553, 1.269], [3.521, 2.946, 5.578], [10.592, 3.4, 9.522], [1.293, 3.497, 6.872], [4.145, 7.931, 1.324], [3.976, 5.578, 2.943], [7.562, 8.864, 8.628], [9.469, 1.67, 2.827], [3.05, 5.481, 5.989], [9.546, 4.469, 2.596]], "Ta": [[6.874, 10.284, 6.126], [7.93, 2.96, 2.787], [5.713, 8.528, 2.129], [4.495, 4.123, 6.889], [6.604, 4.944, 10.683], [9.832, 5.695, 3.959], [2.418, 7.031, 2.578]], "Y": [[4.371, 7.362, 5.669], [4.798, 1.662, 3.436], [7.666, 1.848, 8.511], [2.977, 10.042, 1.429], [9.773, 1.386, 5.303], [0.822, 7.309, 6.879], [2.81, 9.624, 8.478]], "Zr": [[6.008, 5.552, 3.367], [8.695, 0.755, 0.942], [10.347, 4.293, 7.662], [10.064, 4.455, 0.531], [4.053, 6.675, 9.757], [9.871, 9.265, 3.719]]}}, "run_times": ["melt and quench on the learned potential PET-MAD-S 1.6 (with VASP's single points, to correct its pressure), 6 runs (96 to 102 atoms): 4,889 to 6,079 s each on 4 vCPUs (AMD EPYC).", "r²SCAN+rVV10 relaxation in VASP, 6 runs (96 to 102 atoms): 326 to 1,006 s each on 16 vCPUs (AMD EPYC).", "r²SCAN response to a field in VASP, 4 runs (98 to 102 atoms): 1,701 to 3,411 s each on 16 vCPUs (AMD EPYC).", "r²SCAN+rVV10 force constants in VASP, 4 runs (98 to 102 atoms): 578 to 1,000 s each on 16 vCPUs (AMD EPYC).", "r²SCAN+rVV10 elastic constants in VASP, 6 runs (96 to 102 atoms): 1,036 to 1,556 s each on 16 vCPUs (AMD EPYC).", "HSE06 levels in VASP, 4 runs (98 to 102 atoms): 296 to 450 s each on 16 vCPUs (AMD EPYC).", "r²SCAN optical spectrum in VASP, 4 runs (98 to 102 atoms): 888 to 1,417 s each on 16 vCPUs (AMD EPYC)."]}